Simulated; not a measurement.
{"formula": "Ni3Rh4Ge", "space_group": "I4/mmm", "property": "magnetic moments under pressure", "method": {"name": "r²SCAN, from cells of slightly less and more volume with the shape and atoms relaxed, at 0 K", "program": "dft", "known_error": "In our tests of r²SCAN on three strongly magnetic metals, the net moment's fall with pressure was within 12% of the measured one in two of them, but three times too small in YFe₂, and in 29 crystals whose d ln m/d ln V was 1 or more, another meta-GGA found no magnetic order in half, and typically differed by a factor of two in the rest."}, "notes": ["The remaining notes are on the crystal's structure and ground state.", "r²SCAN can give a metal moments that are too large, or that the real one lacks, and can choose the wrong order."], "caution": "The crystal's structure or ground state is in some doubt; see the notes after the results.", "values": {"log_moment_slope_with_log_volume": 0.68, "hydrostatic_bulk_modulus_GPa": 226}, "structure": {"cell": {"a": 4.161, "c": 11.8}, "sites": [["Ni", "2a", 0, 0, 0], ["Ni", "4e", 0, 0, 0.2479], ["Rh", "8g", 0, 0.5, 0.1231], ["Ge", "2b", 0, 0, 0.5]], "relaxed_in": "r²SCAN", "starting_structure": "a calculated one from the Alexandria database"}, "ground_state": {"method": "r²SCAN", "program": "dft", "energy_above_hull_meV_per_atom": 50, "magnetic_order": "ferromagnetic"}, "notes_on_the_results": {"notes": ["With 2% less and more volume (steps of 0.02 in ln V), and the shape and atoms relaxed, in the same magnetic order, the pressure changes by +4.75 and −4.30 GPa, which is a bulk modulus of 226 GPa. Each 1% of volume changes a by 0.32% and c by 0.36%.", "The integral of the spin density's size, which is 0.79 μB per atom, changes by −1.37% when squeezed and by +1.36% when stretched, so d ln m/d ln V is 0.68. The net moment changes by −0.051 and +0.051 μB per formula unit.", "The remaining notes are on the crystal's structure and ground state.", "The crystal's relaxation moved far from the starting structure."]}, "run_times": {"this_property": ["r²SCAN relaxation in a fixed cell, 7 runs (8 atoms, 864 k-points, spin-polarised): from 15 s (1 step) to 28 s (3 steps) on 16 vCPUs (Intel Xeon), summing to 2.4 min."]}}